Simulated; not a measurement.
{"formula": "SrIr2Ga2", "space_group": "P4/nmm", "property": "electric field gradients and quadrupole couplings", "method": {"name": "r²SCAN", "program": "dft", "known_error": "These runs use's own PAW data, which differ from the ground state's."}, "notes": ["The gradients are for atoms at rest. Vzz is the tensor's principal value of largest size. A coupling is the size of eQVzz/h, for the isotope's tabulated quadrupole moment Q (Stone, IAEA, INDC(NDS)-0833, 2021). A site's number counts its element's sites in the structure's order.", "Spin–orbit coupling is left out, which can move the gradients at and beside Ir. In our tests it moved some heavy elements' by next to nothing, and Bi's in Bi₂Se₃ by over half."], "caution": "Some of these results are doubtful; see the notes after them.", "values": {"sites": {"Sr": {"Vzz_1e21_V_per_m2": -0.26, "asymmetry": 0.0, "isotope": "87Sr", "quadrupole_coupling_size_MHz": 1.89, "highest_NQR_line_MHz": 0.315}, "Ir1": {"Vzz_1e21_V_per_m2": 25.4, "asymmetry": 0.0, "Vzz_axis": "along c", "isotope": "191Ir", "quadrupole_coupling_size_MHz": 501, "highest_NQR_line_MHz": 250}, "Ir2": {"Vzz_1e21_V_per_m2": -9.94, "asymmetry": 0.0, "Vzz_axis": "along c (towards a neighbouring Ga)", "isotope": "191Ir", "quadrupole_coupling_size_MHz": 196, "highest_NQR_line_MHz": 98.1}, "Ga1": {"Vzz_1e21_V_per_m2": -0.47, "asymmetry": 0.0, "isotope": "69Ga", "quadrupole_coupling_size_MHz": 1.96, "highest_NQR_line_MHz": 0.978}, "Ga2": {"Vzz_1e21_V_per_m2": -2.14, "asymmetry": 0.0, "isotope": "69Ga", "quadrupole_coupling_size_MHz": 8.86, "highest_NQR_line_MHz": 4.43}}}, "structure": {"origin_choice": 2, "cell": {"a": 4.317, "c": 10.201}, "sites": [["Sr", "2c", 0.25, 0.25, 0.2419], ["Ir", "2a", 0.75, 0.25, 0], ["Ir", "2c", 0.25, 0.25, 0.6261], ["Ga", "2b", 0.75, 0.25, 0.5], ["Ga", "2c", 0.25, 0.25, 0.8758]], "relaxed_in": "r²SCAN", "starting_structure": "a calculated one from the Open Quantum Materials Database"}, "ground_state": {"method": "r²SCAN", "program": "dft", "energy_above_hull_meV_per_atom": 46, "magnetic_order": "none"}, "notes_on_the_results": {"notes": ["By Löwdin's projections in the DFT code, Ir1's d orbitals hold 8.16 electrons, and dxy + dx²−y² − (dxz + dyz)/2 − dz² is −0.20, with z along the axis of Vzz; Ir2's d orbitals hold 8.22 electrons, and dxy + dx²−y² − (dxz + dyz)/2 − dz² is +0.01, with z along the axis of Vzz. These counts move charge from anions to cations, so they compare only between sites with like neighbours, and to about 0.03 electron. A positive imbalance makes Vzz more positive, but uneven p orbitals, which aren't counted, often outweigh it.", "The gradient at Ir1 and Ir2 is less sure than the known error says.", "At Sr, Ga1 and Ga2, a coarser mesh of k-points may change the gradient by up to a quarter, or by 0.04 × 10²¹ V/m² where it is small.", "The remaining notes are on the crystal's structure and ground state.", "The crystal lies 46 meV per atom above another structure of this formula, one built by analogy with a form of SrRh₂Ga₂, in space group Fddd."]}, "run_times": {"this_property": ["r²SCAN single point with electric field gradients (10 atoms, 2,048 k-points): 44 s on 4 vCPUs (Intel Xeon).", "r²SCAN single point with electric field gradients on a coarser k-mesh as a check (10 atoms, 968 k-points): 50 s on 4 vCPUs (Intel Xeon).", "r²SCAN single point (10 atoms, 486 k-points): 43 s on 4 vCPUs (Intel Xeon).", "Together these used 9.1 vCPU-minutes."]}}